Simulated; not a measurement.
{"formula": "C14H18BrClN2", "space_group": "P-1", "property": "electric field gradients and quadrupole couplings", "method": {"name": "r²SCAN+rVV10", "program": "dft", "known_error": "In our tests on 74 crystals, 83 quadrupole couplings of various elements lay typically 10% from the measured ones, and within 25% four times in five, though small ones can be far off."}, "notes": ["The gradients are for atoms at rest. Vzz is the tensor's principal value of largest size. A coupling is the size of eQVzz/h, for the isotope's tabulated quadrupole moment Q (Stone, IAEA, INDC(NDS)-0833, 2021). A site's number counts its element's sites in the structure's order.", "Our tests had no ²H, and no ¹⁴N in a molecule. Where water or a CH₃, NH₃ or NH₄ group turns, a measured coupling is an average, and can be far smaller.", "The remaining notes are on the crystal's structure and ground state.", "In a crystal of molecules, the gap in r²SCAN+rVV10 was typically 35 to 45% narrower than by G₀W₀ in our tests."], "caution": "Some of these results are doubtful; see the notes after them.", "structure": {"cell": {"a": 7.363, "b": 7.346, "c": 13.137, "alpha": 83.16, "beta": 89.84, "gamma": 76.89}, "sites": [["C", "2i", 0.0084, 0.2417, 0.1276], ["C", "2i", 0.0866, 0.4091, 0.1395], ["C", "2i", 0.1003, 0.4781, 0.2275], ["C", "2i", 0.099, 0.0209, 0.7633], ["C", "2i", 0.1916, 0.0668, 0.8568], ["C", "2i", 0.2433, 0.9496, 0.6826], ["C", "2i", 0.2656, 0.7574, 0.7502], ["C", "2i", 0.28, 0.9867, 0.4022], ["C", "2i", 0.3137, 0.7919, 0.4166], ["C", "2i", 0.3755, 0.2342, 0.6418], ["C", "2i", 0.4002, 0.7399, 0.8397], ["C", "2i", 0.4026, 0.0384, 0.6547], ["C", "2i", 0.4234, 0.0702, 0.3668], ["C", "2i", 0.4833, 0.6795, 0.394], ["H", "2i", 0.025, 0.8695, 0.2607], ["H", "2i", 0.0499, 0.4154, 0.2978], ["H", "2i", 0.0892, 0.7261, 0.9394], ["H", "2i", 0.1226, 0.1267, 0.1086], ["H", "2i", 0.0996, 0.0663, 0.9221], ["H", "2i", 0.1407, 0.4728, 0.0702], ["H", "2i", 0.167, 0.5946, 0.2304], ["H", "2i", 0.1457, 0.0728, 0.4184], ["H", "2i", 0.1653, 0.943, 0.613], ["H", "2i", 0.2272, 0.2038, 0.8443], ["H", "2i", 0.2413, 0.3212, 0.6584], ["H", "2i", 0.2938, 0.6277, 0.714], ["H", "2i", 0.3773, 0.8891, 0.9655], ["H", "2i", 0.3805, 0.6314, 0.9004], ["H", "2i", 0.3983, 0.2227, 0.3578], ["H", "2i", 0.479, 0.9906, 0.8677], ["H", "2i", 0.4549, 0.2971, 0.1829], ["H", "2i", 0.4943, 0.4724, 0.5952], ["N", "2i", 0.0691, 0.8276, 0.7785], ["N", "2i", 0.3709, 0.9232, 0.885], ["Br", "2i", 0.1223, 0.6745, 0.4719], ["Cl", "2i", 0.3676, 0.8003, 0.1125]], "relaxed_in": "r²SCAN+rVV10", "starting_structure": "a measured one from the Crystallography Open Database"}, "values": {"sites": {"C1": {"Vzz_1e21_V_per_m2": 1.97, "asymmetry": 0.35}, "C2": {"Vzz_1e21_V_per_m2": 3.07, "asymmetry": 0.55}, "C3": {"Vzz_1e21_V_per_m2": 2.83, "asymmetry": 0.31}, "C4": {"Vzz_1e21_V_per_m2": 1.87, "asymmetry": 0.7}, "C5": {"Vzz_1e21_V_per_m2": 3.9, "asymmetry": 0.11}, "C6": {"Vzz_1e21_V_per_m2": -0.8, "asymmetry": 0.26}, "C7": {"Vzz_1e21_V_per_m2": 1.81, "asymmetry": 0.46}, "C8": {"Vzz_1e21_V_per_m2": 2.69, "asymmetry": 0.24}, "C9": {"Vzz_1e21_V_per_m2": -3.53, "asymmetry": 0.88}, "C10": {"Vzz_1e21_V_per_m2": 2.66, "asymmetry": 0.1}, "C11": {"Vzz_1e21_V_per_m2": 3.96, "asymmetry": 0.13}, "C12": {"Vzz_1e21_V_per_m2": 2.71, "asymmetry": 0.28}, "C13": {"Vzz_1e21_V_per_m2": 2.66, "asymmetry": 0.13}, "C14": {"Vzz_1e21_V_per_m2": 2.5, "asymmetry": 0.23}, "H1": {"Vzz_1e21_V_per_m2": 2.73, "asymmetry": 0.03, "isotope": "2H", "quadrupole_coupling_size_MHz": 0.188, "highest_NQR_line_MHz": 0.143}, "H2": {"Vzz_1e21_V_per_m2": 2.92, "asymmetry": 0.03, "isotope": "2H", "quadrupole_coupling_size_MHz": 0.202, "highest_NQR_line_MHz": 0.153}, "H3": {"Vzz_1e21_V_per_m2": 2.52, "asymmetry": 0.07, "isotope": "2H", "quadrupole_coupling_size_MHz": 0.174, "highest_NQR_line_MHz": 0.134}, "H4": {"Vzz_1e21_V_per_m2": 2.51, "asymmetry": 0.06, "isotope": "2H", "quadrupole_coupling_size_MHz": 0.174, "highest_NQR_line_MHz": 0.133}, "H5": {"Vzz_1e21_V_per_m2": 2.7, "asymmetry": 0.06, "isotope": "2H", "quadrupole_coupling_size_MHz": 0.186, "highest_NQR_line_MHz": 0.142}, "H6": {"Vzz_1e21_V_per_m2": 2.83, "asymmetry": 0.04, "isotope": "2H", "quadrupole_coupling_size_MHz": 0.196, "highest_NQR_line_MHz": 0.149}, "H7": {"Vzz_1e21_V_per_m2": 2.86, "asymmetry": 0.03, "isotope": "2H", "quadrupole_coupling_size_MHz": 0.198, "highest_NQR_line_MHz": 0.15}, "H8": {"Vzz_1e21_V_per_m2": 2.88, "asymmetry": 0.08, "isotope": "2H", "quadrupole_coupling_size_MHz": 0.199, "highest_NQR_line_MHz": 0.153}, "H9": {"Vzz_1e21_V_per_m2": 2.73, "asymmetry": 0.03, "isotope": "2H", "quadrupole_coupling_size_MHz": 0.189, "highest_NQR_line_MHz": 0.143}, "H10": {"Vzz_1e21_V_per_m2": 2.67, "asymmetry": 0.06, "isotope": "2H", "quadrupole_coupling_size_MHz": 0.185, "highest_NQR_line_MHz": 0.141}, "H11": {"Vzz_1e21_V_per_m2": 2.84, "asymmetry": 0.07, "isotope": "2H", "quadrupole_coupling_size_MHz": 0.197, "highest_NQR_line_MHz": 0.151}, "H12": {"Vzz_1e21_V_per_m2": 2.72, "asymmetry": 0.03, "isotope": "2H", "quadrupole_coupling_size_MHz": 0.188, "highest_NQR_line_MHz": 0.142}, "H13": {"Vzz_1e21_V_per_m2": 2.06, "asymmetry": 0.04, "isotope": "2H", "quadrupole_coupling_size_MHz": 0.142, "highest_NQR_line_MHz": 0.108}, "H14": {"Vzz_1e21_V_per_m2": 2.67, "asymmetry": 0.07, "isotope": "2H", "quadrupole_coupling_size_MHz": 0.185, "highest_NQR_line_MHz": 0.141}, "H15": {"Vzz_1e21_V_per_m2": 2.87, "asymmetry": 0.07, "isotope": "2H", "quadrupole_coupling_size_MHz": 0.198, "highest_NQR_line_MHz": 0.153}, "H16": {"Vzz_1e21_V_per_m2": 2.53, "asymmetry": 0.06, "isotope": "2H", "quadrupole_coupling_size_MHz": 0.175, "highest_NQR_line_MHz": 0.134}, "H17": {"Vzz_1e21_V_per_m2": 2.65, "asymmetry": 0.08, "isotope": "2H", "quadrupole_coupling_size_MHz": 0.183, "highest_NQR_line_MHz": 0.141}, "H18": {"Vzz_1e21_V_per_m2": 2.9, "asymmetry": 0.07, "isotope": "2H", "quadrupole_coupling_size_MHz": 0.201, "highest_NQR_line_MHz": 0.154}, "N1": {"Vzz_1e21_V_per_m2": -11.5, "asymmetry": 0.1, "isotope": "14N", "quadrupole_coupling_size_MHz": 5.67, "highest_NQR_line_MHz": 4.39}, "N2": {"Vzz_1e21_V_per_m2": 3.11, "asymmetry": 0.98, "isotope": "14N", "quadrupole_coupling_size_MHz": 1.54, "highest_NQR_line_MHz": 1.53}, "Br": {"Vzz_1e21_V_per_m2": 71.8, "asymmetry": 0.07, "isotope": "79Br", "quadrupole_coupling_size_MHz": 536, "highest_NQR_line_MHz": 268}, "Cl": {"Vzz_1e21_V_per_m2": -2.4, "asymmetry": 0.46, "Vzz_axis": "at 89° to the line to its nearest atom, an H", "isotope": "35Cl", "quadrupole_coupling_size_MHz": 4.74, "highest_NQR_line_MHz": 2.45}}}, "ground_state": {"method": "r²SCAN+rVV10", "program": "dft", "energy_above_hull_meV_per_atom": 244, "magnetic_order": "none"}, "notes_on_the_results": {"notes": ["By Löwdin's projections, Cl's p orbital along the axis of Vzz holds 1.95 electrons, and the two across it 1.87 each on average. These counts move charge from anions to cations, so they compare only between sites with like neighbours, and to about 0.03 electron. In our tests an imbalance of under 0.2 electron followed the gradient poorly.", "Where the asymmetry is near 1, Vzz's sign and axis say little."]}, "run_times": {"this_property": ["r²SCAN+rVV10 single point with electric field gradients (72 atoms, 60 k-points): 49 s on 16 vCPUs (Intel Xeon).", "r²SCAN+rVV10 single point (72 atoms, 60 k-points): 45 s on 16 vCPUs (Intel Xeon).", "Together these used 25 vCPU-minutes."]}}